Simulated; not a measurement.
{"formula": "KHCO2", "space_group": "Cmcm", "property": "elastic stiffness", "method": {"name": "r²SCAN, from the stresses under strains of about 1% with the atoms relaxed, at 0 K", "program": "dft", "known_error": "In our tests of r²SCAN on semiconductors and insulators without moments, the bulk modulus was typically 6% from the measured one (167 crystals), and the shear modulus 4%, mostly too high (57)."}, "notes": ["The constants are the independent ones, in Voigt's notation, with x along a and y in the plane of a and b.", "The first three moduli are a polycrystal's, as Hill's means of Reuss's and Voigt's bounds, and they give the sound speeds and the Debye temperature. The hydrostatic bulk modulus is a single crystal's, in the limit of zero pressure. The minimum conductivity is Cahill's estimate of what vibrations alone would carry in the same solid fully disordered, at high temperature, and isn't the crystal's.", "Cahill's estimate counts every atom, as if the stiff vibrations within a molecule carried heat like the rest, so it may be far too high.", "An elastically stable crystal can still have unstable vibrations.", "The remaining notes are on the crystal's structure and ground state.", "The gap in r²SCAN is typically 20 to 30% too narrow, by our tests."], "values": {"bulk_modulus_GPa": 23.2, "shear_modulus_GPa": 11.1, "young_modulus_GPa": 28.8, "poisson_ratio": 0.29, "elastically_stable": true, "elastic_constants_GPa": {"C11": 49.6, "C12": 22.2, "C13": 15.5, "C22": 38.7, "C23": 8.3, "C33": 36.5, "C44": 9.6, "C55": 7.9, "C66": 13.8}, "density_g_per_cm3": 2.04, "hydrostatic_bulk_modulus_GPa": 22.4, "bulk_modulus_bounds_GPa": [22.4, 24.1], "shear_modulus_bounds_GPa": [10.7, 11.5], "universal_anisotropy_index": 0.43, "bulk_over_shear_modulus": 2.09, "young_moduli_along_x_y_z_GPa": [33.5, 28.7, 31.6], "linear_compressibilities_along_x_y_z_per_TPa": [5.47, 18.2, 20.9], "longitudinal_sound_speed_km_per_s": 4.32, "transverse_sound_speed_km_per_s": 2.34, "mean_sound_speed_km_per_s": 2.61, "debye_temperature_K": 324, "minimum_lattice_thermal_conductivity_W_per_m_K": 0.87}, "structure": {"cell": {"a": 5.895, "b": 6.75, "c": 6.88}, "sites": [["K", "4a", 0, 0, 0], ["H", "4c", 0, 0.4375, 0.25], ["C", "4c", 0, 0.6016, 0.25], ["O", "8g", 0.1897, 0.6872, 0.25]], "relaxed_in": "r²SCAN", "starting_structure": "a calculated one from the Materials Project"}, "ground_state": {"method": "r²SCAN", "program": "dft", "energy_above_hull_meV_per_atom": 96, "magnetic_order": "none"}, "run_times": {"this_property": ["r²SCAN relaxation in a fixed cell for the elastic constants, 6 runs (10 atoms, 144 k-points): from 7 s (4 steps) to 10 s (6 steps) on 16 vCPUs (AMD EPYC), summing to 50 s.", "r²SCAN relaxation in a fixed cell for the elastic constants (10 atoms, 144 k-points, 2 steps): 9 s on 4 vCPUs (AMD EPYC).", "Together these used 14 vCPU-minutes."]}}